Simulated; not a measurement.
{"formula": "Li2MnO3", "space_group": "C2/m", "property": "altermagnetism and spin splitting", "method": {"name": "r²SCAN+U (U = 1.7 eV on Mn)", "program": "dft", "known_error": "Its classing of a given order agreed with a second analysis for all 137 antiferromagnets in our tests, so it is as sure as the calculated order and structure."}, "notes": ["These values belong to the calculated collinear order, which may well not be the real one, and another order would have others.", "The remaining notes are on the crystal's structure and ground state.", "In our tests on oxides, the gap in r²SCAN with a U missed measured ones by 0.5 eV on average, and was about as often too wide as too narrow.", "r²SCAN+U can choose the wrong magnetic order, or give one to a crystal that really has none."], "caution": "The crystal's structure or ground state is in some doubt; see the notes after the results.", "values": {"is_altermagnet": false, "largest_spin_moment_within_a_sphere_μB": 2.61}, "measured": ["Measured: ordered moment 2.296 μB (single crystal, for Mn, 10 K, single-crystal neutron diffraction)."], "structure": {"cell": {"a": 4.919, "b": 8.507, "c": 5, "beta": 109.42}, "sites": [["Li", "2a", 0, 0, 0], ["Li", "2d", 0, 0.5, 0.5], ["Li", "4g", 0, 0.3389, 0], ["Mn", "4h", 0, 0.1671, 0.5], ["O", "4i", 0.2191, 0, 0.7272], ["O", "8j", 0.2461, 0.1785, 0.2761]], "relaxed_in": "r²SCAN+U (U = 1.7 eV on Mn)", "starting_structure": "a measured one from the Crystallography Open Database"}, "ground_state": {"method": "r²SCAN+U", "program": "dft", "energy_above_hull_meV_per_atom": 0, "magnetic_order": "antiferromagnetic", "kind_of_order_is_decided_in_this_method": false}, "notes_on_the_results": {"notes": ["In the calculated order, spins are parallel out to 4.92 Å, and opposed in all of the Mn–Mn pairs at 4.99 Å and in none at 5.66 Å. The real crystal's pattern can be another.", "It isn't an altermagnet, since a translation takes one spin's atoms to the other's, which makes the two spins' bands the same at every k-point. None of the orders that were searched is one.", "The remaining notes are on the crystal's structure and ground state.", "The magnetic order is undecided, since the lowest states are too close to rank with confidence.", "The gap depends on the order: in r²SCAN+U and on the same k-points, another state, with a net moment of 3.0 μB per formula unit, has a gap that is 0.29 eV narrower."]}}